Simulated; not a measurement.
{"formula": "NaAgOsCl6", "space_group": "P-31c", "property": "Mössbauer parameters", "of": {"nucleus": "189Os"}, "method": {"name": "r²SCAN", "program": "dft", "known_error": "These runs use the DFT code's usual PAW data, as the ground state did."}, "notes": ["The parameters are for atoms at rest. Velocities are for the γ ray of 36.2 keV. The coupling is eQVzz, for the ground level's tabulated quadrupole moment Q of +860 mb (Stone, IAEA, INDC(NDS)-0833, 2021).", "The hyperfine field rests on the calculated magnetic order, leaves out its orbital and dipolar parts, which can be as large, and isn't given as a value. It has hardly been tested at this nucleus, and may be several times off.", "The isomer shift is against a source of ¹⁸⁹Ir, from the density at the nucleus by a straight line that is fitted to the measured shifts of 5 sites. So few sites, none of them in an alloy, make the known error itself unsure, and three of them are complex ions, which we calculated in salts of our own choice. We haven't compared this nucleus's calculated couplings with measured ones.", "Spin–orbit coupling is left out, which can move the gradients at and beside Os. In our tests it moved some heavy elements' by next to nothing, and Bi's in Bi₂Se₃ by over half.", "The gradients are those of the magnetic state, whose order, uneven filling of the orbitals or slight distortion can give a site a gradient or an asymmetry that the structure's symmetry forbids.", "The gradient at Os depends on how its open d shell is filled, which spin–orbit coupling, left out here, can change. In our tests on four salts of Fe with nearly degenerate d orbitals, the splittings were mostly 1.6 to 3 times too large.", "The remaining notes are on the crystal's structure and ground state.", "The magnetic orders were compared without spin–orbit coupling, which is strong on Os, and can change which is lowest.", "r²SCAN can choose the wrong magnetic order, or give one to a crystal that really has none."], "caution": "The crystal's structure or ground state is in some doubt; see the notes after the results.", "values": {"sites": {"Os": {"isomer_shift_mm_per_s": 1.08, "quadrupole_coupling_mm_per_s": 25.52, "Vzz_1e21_V_per_m2": 35.8, "asymmetry": 0.12, "Vzz_axis": "at 44° to its shortest bond (to Cl)", "contact_hyperfine_field_T": null}}}, "structure": {"cell": {"a": 6.58, "c": 11.357}, "sites": [["Na", "2c", "1/3", "2/3", 0.25], ["Ag", "2b", 0, 0, 0], ["Os", "2d", "2/3", "1/3", 0.25], ["Cl", "12i", 0.0438, 0.3756, 0.6296]], "relaxed_in": "r²SCAN", "starting_structure": "a calculated one from the Alexandria database"}, "ground_state": {"method": "r²SCAN", "program": "dft", "energy_above_hull_meV_per_atom": 24, "magnetic_order": "antiferromagnetic"}, "notes_on_the_results": {"notes": ["At Os the calculation gives a contact hyperfine field of size 52.4 T.", "The remaining notes are on the crystal's structure and ground state.", "A distortion to a lower symmetry strains the crystal by up to 0.6% and shifts atoms by up to 0.04 Å, which is averaged out in the structure that is given.", "Without a U, the gap in r²SCAN of a compound with moments on an open d shell can be several times too narrow."]}, "run_times": {"this_property": ["r²SCAN single point with electric field gradients (36 atoms, 54 k-points, spin-polarised): 2.8 min on 16 vCPUs (Intel Xeon)."]}}